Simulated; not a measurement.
{"formula": "YSbSe3", "space_group": "P2_1/m", "property": "point defect", "of": {"defect": "N on Se's site", "site": ["Se", "2e", 0.1, 0.25, 0.6569]}, "method": {"name": "r²SCAN+rVV10 supercell at one k-point, searched from several starting structures in PBEsol, corrected for its size, and set against HSE06's band edges", "program": "VASP 6.6.1, with our DFT code for the band edges and the permittivity, and pydefect 0.10.1 for the correction", "known_error": "Twenty-four acceptors' levels were 0.26 eV from measured ones on average, and mostly too deep; formation energies were 0.5 eV off for Schottky and Frenkel pairs, nearly all in halides, and a like calculation of neutral oxygen vacancies was 0.8 eV off."}, "notes": ["N₂ is taken as no richer than at 1000 K and 1 bar, and all else is at 0 K.", "Only the nearest neighbours are listed, so longer bonds may be left out.", "The remaining notes are on the crystal's structure and ground state.", "Without spin–orbit coupling, a narrow gap in r²SCAN+rVV10 of a compound of Sb, Te, Hg or Tl can be too wide as well as too narrow."], "caution": "Some of these results are doubtful; see the notes after them.", "structure": {"cell": {"a": 7.237, "b": 4.044, "c": 9.69, "beta": 90.37}, "sites": [["Y", "2e", 0.0745, 0.25, 0.1839], ["Sb", "2e", 0.4128, 0.25, 0.7979], ["Se", "2e", 0.1, 0.25, 0.6569], ["Se", "2e", 0.4211, 0.25, 0.3424], ["Se", "2e", 0.7718, 0.25, 0.9921]], "relaxed_in": "r²SCAN+rVV10", "starting_structure": "a calculated one from the Alexandria database"}, "values": {"host_band_gap_eV": 1.33, "stable_charges": [0, -1], "transition_levels": [{"charges": "0/-1", "above_valence_band_eV": 0.04, "below_conduction_band_eV": 1.3, "kind": "shallow acceptor"}], "formation_energy_with_fermi_level_at_valence_band_top_eV": {"0": 2.65, "-1": 2.68}, "formation_energy_with_fermi_level_in_mid_gap_eV": 2.01, "growth_for_these_energies": {"favours_the_defect": "most", "chemical_potentials_from_elements_at_0_K_eV": {"N": -1.03, "Se": -0.48}, "in_equilibrium_with": ["the phases into which the crystal would decompose, in its place", "N₂ gas at 1000 K and 1 bar", "elemental Sb", "solid Sb₂Se₃ from the Materials Project"]}}, "ground_state": {"method": "r²SCAN+rVV10", "program": "our DFT code", "energy_above_hull_meV_per_atom": 30, "magnetic_order": "none"}, "notes_on_the_results": {"notes": ["Charges from +1 to −1 were calculated, in a supercell of 50 atoms whose images lie 10.9 Å apart. There, at one mean-value k-point, away from Γ, VASP relaxed twelve defect structures with PBEsol, and then, with r²SCAN+rVV10, the best at each charge that the defect held. A relaxation stops, often at its first step in the second functional, once it is predicted to gain under 4 meV more in the first or 8 meV in the second, and that gain is counted. One that runs out of steps may have up to 50 meV left. The size correction (after Kumagai and Oba) uses a static permittivity of 8 to 28 by axis. Of three sites it is on the one that is lowest at a charge of −1, by 0.31 and 0.35 eV in PBEsol. Its other charges were started only there, and on another site its levels may differ.", "Aligned by the mean electrostatic potential, HSE06's valence-band top lies 0.14 eV below r²SCAN+rVV10's, and its conduction-band bottom 0.16 eV above r²SCAN+rVV10's, whose gap is 1.03 eV with the supercell's settings. These values leave out spin–orbit coupling, which narrows the ground state's gap by 0.05 eV. Unless it is said below, a deep level stays put while those edges move, so its depth changes by that edge's shift.", "The level (0/−1) is shallow: no deeper state of its hole was found by a search that began in PBEsol, and a hydrogen-like model with a calculated band mass of 0.69 free-electron masses binds it by roughly 0.035 eV.", "At a charge of −1, it has 1 Sb at 2.02 Å and 2 Y at 2.21 Å, where Se had 1 Sb at 2.64 Å and 2 Y at 2.84 Å, and lies 0.8 Å off the site.", "These energies put the crystal 30 meV per atom above its competing phases of other formulas, so it is taken as level with them, which narrows the chemical potentials' range or fixes them.", "With the Fermi level at the valence-band top, the formation energy is 4.29 eV at a charge of +1. By these runs that charge is never stable, and in a larger cell the defect may not keep it."]}, "run_times": {"this_property": ["Our DFT code, r²SCAN single point, 2 runs (10 atoms): 13 s (36 k-points) and 20 s (140 k-points) on 4 vCPUs (AMD EPYC).", "Our DFT code, r²SCAN single point with band energies (10 atoms, 36 k-points, bands at 86 k-points): 12 s on 16 vCPUs (AMD EPYC).", "Our DFT code, r²SCAN single point with band energies, 2 runs (10 atoms, 36 k-points): 12 s (bands at 22 k-points) and 22 s (bands at 29 k-points) on 4 vCPUs (AMD EPYC).", "Our DFT code, HSE06 single point with band energies (10 atoms, 72 k-points, bands at 3 k-points): 4.0 min on 16 vCPUs (Intel Xeon).", "Our DFT code, r²SCAN single point with band energies (10 atoms, 72 k-points, bands at 4 k-points): 11 s on 4 vCPUs (Intel Xeon 6975P-C).", "Our DFT code, r²SCAN DFPT Γ-point phonons, permittivity and Born charges with their ground state (10 atoms, 96 k-points, further k-points of its own for the field's response): 68 s on 16 vCPUs (AMD EPYC).", "pydefect, finite-size charge corrections, 12 runs: 2 to 4 s each on 4 vCPUs, summing to 35 s.", "Its runs, timed or not, include those on the perfect crystal, and any on an element, but not those behind its hull of competing phases."]}}